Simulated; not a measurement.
{"formula": "Cs3K2CeF9", "space_group": "P-3m1", "property": "electric field gradients and quadrupole couplings", "method": {"name": "r²SCAN", "program": "dft", "known_error": "In our tests on 74 crystals, 83 quadrupole couplings of various elements lay typically 10% from the measured ones, and within 25% four times in five, though small ones can be far off."}, "notes": ["The gradients are for atoms at rest. Vzz is the tensor's principal value of largest size. A coupling is the size of eQVzz/h, for the isotope's tabulated quadrupole moment Q (Stone, IAEA, INDC(NDS)-0833, 2021). A site's number counts its element's sites in the structure's order.", "Spin–orbit coupling is left out, which can move the gradients at and beside Ce. In our tests it moved some heavy elements' by next to nothing, and Bi's in Bi₂Se₃ by over half.", "The remaining notes are on the crystal's structure and ground state.", "The gap of a halide in r²SCAN is typically 25 to 35% too narrow, by our tests."], "values": {"sites": {"Cs1": {"Vzz_1e21_V_per_m2": 6.28, "asymmetry": 0.0, "isotope": "133Cs", "quadrupole_coupling_size_MHz": 0.521, "highest_NQR_line_MHz": 0.112}, "Cs2": {"Vzz_1e21_V_per_m2": -4.81, "asymmetry": 0.0, "isotope": "133Cs", "quadrupole_coupling_size_MHz": 0.399, "highest_NQR_line_MHz": 0.086}, "K": {"Vzz_1e21_V_per_m2": -0.43, "asymmetry": 0.0, "Vzz_axis": "along c", "isotope": "39K", "quadrupole_coupling_size_MHz": 0.63, "highest_NQR_line_MHz": 0.315}, "Ce": {"Vzz_1e21_V_per_m2": -7.79, "asymmetry": 0.0}, "F1": {"Vzz_1e21_V_per_m2": -1.64, "asymmetry": 0.72}, "F2": {"Vzz_1e21_V_per_m2": 1.71, "asymmetry": 0.12}}}, "structure": {"cell": {"a": 6.806, "c": 8.594}, "sites": [["Cs", "1a", 0, 0, 0], ["Cs", "2d", "1/3", "2/3", 0.2445], ["K", "2d", "1/3", "2/3", 0.8173], ["Ce", "1b", 0, 0, 0.5], ["F", "3e", 0.5, 0, 0], ["F", "6i", 0.1465, 0.8535, 0.6512]], "relaxed_in": "r²SCAN", "starting_structure": "a calculated one from the Alexandria database"}, "ground_state": {"method": "r²SCAN", "program": "dft", "energy_above_hull_meV_per_atom": 39, "magnetic_order": "none"}, "run_times": {"this_property": ["r²SCAN single point with electric field gradients (15 atoms, 144 k-points): 32 s on 4 vCPUs (Intel Xeon)."]}}